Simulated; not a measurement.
{"formula": "GeOSe", "space_group": "P-4", "property": "effective masses", "method": {"name": "r²SCAN without spin–orbit coupling or phonons, as the bare bands' conductivity masses, averaged over each edge's carriers at 300 K", "program": "The DFT code and BoltzTraP2 26.3.1", "known_error": "In our tests against HSE06 with spin–orbit coupling, r²SCAN's mean masses were 8% off for the electrons of 12 semiconductors and 13% off for the holes of nine, which were mostly too light."}, "notes": ["A carrier's mass is the harmonic mean over directions.", "The distance to the next band is the least at one k-point, among the states within 0.1 eV of the edge.", "The remaining notes are on the crystal's structure and ground state.", "The gap in r²SCAN is typically 20 to 30% too narrow, by our tests."], "values": {"electron_mass_mₑ": 0.4, "electron_masses_by_direction_mₑ": {"in the ab plane": 0.39, "along c": 0.44}, "electron_density_of_states_mass_mₑ": 0.38, "effective_density_of_conduction_states_at_300_K_per_cm3": 5.8e+18, "conduction_bottom_at": "Γ", "distance_to_the_next_conduction_band_eV": 0.48, "hole_mass_mₑ": 1.2, "hole_masses_by_direction_mₑ": {"in the ab plane": 0.84, "along c": 19}, "hole_density_of_states_mass_mₑ": 4.3, "effective_density_of_valence_states_at_300_K_per_cm3": 2.2e+20, "valence_top_at": "Γ", "distance_to_the_next_valence_band_eV": 0.0}, "structure": {"cell": {"a": 5.32, "c": 8.957}, "sites": [["Ge", "1a", 0, 0, 0], ["Ge", "1d", 0.5, 0.5, 0.5], ["Ge", "2g", 0, 0.5, 0.2059], ["O", "4h", 0.1343, 0.2569, 0.0956], ["Se", "4h", 0.2343, 0.2629, 0.6542]], "relaxed_in": "r²SCAN", "starting_structure": "a calculated one from the Open Quantum Materials Database"}, "ground_state": {"method": "r²SCAN", "program": "dft", "energy_above_hull_meV_per_atom": 120, "magnetic_order": "none"}, "notes_on_the_results": {"notes": ["Two bands meet at the valence top, to within 5 meV.", "The remaining notes are on the crystal's structure and ground state.", "Another structure of this formula, one from Alexandria in space group P2_1/c, whose strongest bonds, judged by their lengths, form layers, lies 46 meV per atom below the crystal."]}, "run_times": {"this_property": ["r²SCAN single point with band energies (12 atoms, 36 k-points, bands at 36 k-points): 17 s on 4 vCPUs (Intel Xeon).", "r²SCAN single point with band energies, 5 runs (12 atoms, 36 k-points): from 11 s (bands at 258 k-points) to 20 s (bands at 320 k-points) on 16 vCPUs, summing to 71 s.", "BoltzTraP2, band interpolation and Boltzmann transport (12 atoms, 5 bands, 734 irreducible k-points): 16 s on 4 vCPUs (Intel Xeon).", "Together these used 21 vCPU-minutes."]}}